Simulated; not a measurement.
{"formula": "YGaO3", "space_group": "Pnma", "property": "core-level shift in X-ray photoemission", "of": {"line": "O 1s", "reference": "IrO₂, in space group 136"}, "method": {"name": "r²SCAN without spin–orbit coupling, with a core electron taken out of one atom in a supercell of 80 atoms, and the valence electrons relaxed (ΔSCF). Our own script subtracts the reference crystal's result", "program": "VASP 6.6.1, with our DFT code and pydefect 0.10.1 for a charged supercell's images", "known_error": "In our tests on 16 lines of oxides with a gap, 11 shifts were 0.4 to 1.5 eV above the measured ones, by 1.1 on average, and the others, which were Ti's and those of the narrow-gap Bi₂O₂Se, were up to 0.8 below them."}, "notes": ["The hole leaves the supercell charged. The screening part includes a correction of +0.52 eV for its periodic images, with the electrons' permittivity of 4.1 to 4.2 that our DFT code gives in r²SCAN.", "Counted from the valence band's top, as the known error's measurements of such crystals are too, a shift tells as much of that top as of the atom's charge. Counted from the Fermi level, as most spectra are, the line would lie higher by up to that top's real distance from the conduction band. The top is r²SCAN's, whose error differs between kinds of state, so a small shift between two crystals with unlike tops may be the functional's.", "The sites of O are numbered as the structure lists them, and a value without a site is the mean over its atoms.", "A positive shift is a higher binding energy than the reference's. The initial-state part is from the level's depth in the ground state, and the screening part is positive where the hole is screened less well than in the reference. Satellites, vibrations and surfaces are left out.", "The level's depth is from the crystal's own cell, and the screening part from two runs of the supercell with the same settings, with the hole and without. There the hole's atom is a species of its own, and the others may have softer PAW files.", "The reference was calculated at its measured structure.", "The remaining notes are on the crystal's structure and ground state.", "The gap in r²SCAN is typically 20 to 30% too narrow, by our tests."], "values": {"binding_energy_from_the_valence_band_top_eV": 527.77, "binding_energy_shift_eV": -2.23, "initial_state_part_eV": -3.92, "screening_part_eV": 1.69, "binding_energy_from_the_valence_band_top_by_site_eV": {"O1": 527.8, "O2": 527.75}, "binding_energy_shift_by_site_eV": {"O1": -2.2, "O2": -2.25}, "initial_state_part_by_site_eV": {"O1": -3.92, "O2": -3.92}, "screening_part_by_site_eV": {"O1": 1.72, "O2": 1.68}, "counted_from": "the valence band's top", "reference_counted_from": "the Fermi level"}, "structure": {"cell": {"a": 5.535, "b": 7.547, "c": 5.256}, "sites": [["Y", "4c", 0.0671, 0.25, 0.4821], ["Ga", "4a", 0, 0, 0], ["O", "4c", 0.4651, 0.25, 0.6057], ["O", "8d", 0.197, 0.5543, 0.6952]], "relaxed_in": "r²SCAN", "starting_structure": "a calculated one from the Materials Cloud three-dimensional crystals database, as copied in the data set Massive Atomic Diversity"}, "ground_state": {"method": "r²SCAN", "program": "our DFT code", "energy_above_hull_meV_per_atom": 31, "magnetic_order": "none"}, "run_times": {"this_property": ["Our DFT code, r²SCAN DFPT permittivity and Born charges with their ground state (20 atoms, 54 k-points, 96-point k-mesh for the field's response in a reduced basis): 1.7 min on 16 vCPUs (AMD EPYC).", "pydefect, image-charge correction: 2 s on 4 vCPUs (AMD EPYC).", "Its runs, timed or not, include those on its reference."]}}